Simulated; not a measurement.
{"formula": "Sc2Au3Zn5", "space_group": "Cmc2_1", "property": "Bader charges", "method": {"name": "r²SCAN, with Bader's analysis of the density", "program": "our DFT code", "known_error": "In our tests on over 100 crystals, our DFT code's and VASP's mean charges of an element differed by 0.01 e in the median, and by about 0.3 e at most, in perchlorates, where our DFT code's match a calculation with all the electrons."}, "notes": ["Sites are numbered by element in the order of the structure's list, and are given only where an element's atoms differ by 0.05 e or more.", "A Bader charge is not an oxidation state: in a salt it's usually smaller, and in an alloy it also counts how the atoms share the space.", "Our own script averages the atoms' charges, and gives any maximum of the density on a bond between two like atoms of a non-metal or metalloid to those atoms.", "Electrons between the atoms, as in an electride, count as an atom's unless the density has a maximum there.", "The values leave out spin–orbit coupling."], "caution": "The crystal's structure or ground state is in some doubt; see the notes after the results.", "values": {"mean_charges_e": {"Sc": 1.62, "Au": -1.35, "Zn": 0.16}, "charges_of_unlike_sites_e": {"Au1": -1.42, "Au2": -1.2, "Au3": -1.44, "Zn1": 0.19, "Zn2": 0.27, "Zn3": -0.03, "Zn4": 0.25, "Zn5": 0.13}, "mean_basin_volumes_Å3": {"Sc": 11.7, "Au": 25.1, "Zn": 14.8}}, "structure": {"cell": {"a": 4.376, "b": 23.717, "c": 6.645}, "sites": [["Sc", "4a", 0, 0.0172, 0], ["Sc", "4a", 0, 0.3159, 0.1269], ["Au", "4a", 0, 0.1112, 0.7356], ["Au", "4a", 0, 0.2784, 0.6694], ["Au", "4a", 0, 0.4524, 0.7872], ["Zn", "4a", 0, 0.1045, 0.342], ["Zn", "4a", 0, 0.2006, -0.0439], ["Zn", "4a", 0, 0.2094, 0.3661], ["Zn", "4a", 0, 0.3791, 0.5044], ["Zn", "4a", 0, 0.4449, 0.1813]], "relaxed_in": "r²SCAN", "starting_structure": "a calculated one from the Alexandria database"}, "ground_state": {"method": "r²SCAN", "program": "our DFT code", "energy_above_hull_meV_per_atom": 41, "magnetic_order": "none"}, "notes_on_the_results": {"notes": ["The remaining notes are on the crystal's structure and ground state.", "The crystal's relaxation moved far from the starting structure."]}, "run_times": {"this_property": ["Our DFT code, r²SCAN single point with Bader charges (20 atoms, 336 k-points): 73 s on 16 vCPUs (Intel Xeon)."]}}